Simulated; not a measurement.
{"formula": "RbK2CeBr6", "space_group": "P2_1/c", "property": "orbital make-up of the electronic states", "method": {"name": "r²SCAN+U (U = 1 eV on Ce), with Löwdin's projections of the states", "program": "dft", "known_error": "We haven't tested it with a U on an f shell, and without a U another choice of orbitals often changes a share by 10 to 60% of itself, and typically moves a centre by 0.1 eV, or by 0.3 for an early metal's d and 0.7 for a metal's p."}, "notes": ["The DFT code projects the states on free atoms' orbitals, made orthogonal by Löwdin's method, and our own script averages over energy, so counts and shares are approximate.", "A shell's centre is the mean energy of the middle 80% of its filled states, over all its element's atoms, and its marks are the means around their 10% and 90% points. Its count includes its share of the bonds, so a formally empty shell has one too.", "Energies are from the valence-band top, and states are counted down to −12 eV, or −17 for Rb 4p, K 3p, Ce 5d and Br 4p. A shell may have gaps between its marks, so its centre is a mean and needn't be a level. Weight in a distant band can pull a mark far out, and the centre too.", "The U lowers the filled states of the shell that it acts on and raises the empty ones, so these figures depend on its size.", "The shares of the highest filled and the lowest empty state are means over any states that are degenerate with them. Those within 0.3 eV can differ, since a flatter band nearby can outweigh that state.", "The rest of the states lies in shells that aren't named, such as most elements' outer s, or in no orbital, as between the atoms. Most metals' empty p shells aren't projected on, so their neighbours' counts and shares take in part of that weight.", "The d shell of Ce is wide enough to take in part of the neighbours' states, so its weight in the filled states can be too high.", "These states are calculated without spin–orbit coupling, which would split Br 4p, Ce 4f and Rb 4p.", "The remaining notes are on the crystal's structure and ground state.", "In our tests on UO₂, CeO₂ and CeF₃, the gap in r²SCAN+U was about 1 to 3 eV too narrow (against the measured gaps in Chen and Kaltsoyannis, J. Phys. Chem. C 126, 11426, 2022; Lukens et al., Chemical Science, 2023; and Itoh et al., Journal of Luminescence, 2009).", "r²SCAN+U can choose the wrong magnetic order, or give one to a crystal that really has none."], "caution": "The crystal's structure or ground state is in some doubt; see the notes after the results.", "structure": {"cell": {"a": 7.902, "b": 8.667, "c": 13.516, "beta": 122.45}, "sites": [["Rb", "2a", 0, 0, 0], ["K", "4e", 0.2025, 0.0798, 0.7326], ["Ce", "2d", 0.5, 0, 0.5], ["Br", "4e", 0.1433, 0.1686, 0.4472], ["Br", "4e", 0.2487, 0.7218, 0.4062], ["Br", "4e", 0.4186, 0.0808, 0.2683]], "relaxed_in": "r²SCAN+U (U = 1 eV on Ce)", "starting_structure": "a calculated one from the Alexandria database"}, "values": {"filled_shells": {"Rb 4p": {"electrons_per_atom": 6.0, "centre_eV": -10.36, "lower_mark_eV": -10.4, "upper_mark_eV": -10.3}, "K 3p": {"electrons_per_atom": 6.0, "centre_eV": -13.3, "lower_mark_eV": -13.4, "upper_mark_eV": -13.2}, "Ce 5d": {"electrons_per_atom": 1.6, "centre_eV": null, "lower_mark_eV": null, "upper_mark_eV": -2.4}, "Ce 4f": {"electrons_per_atom": 1.2, "centre_eV": -0.18, "lower_mark_eV": -1.9, "upper_mark_eV": 0.0}, "Br 4p": {"electrons_per_atom": 5.6, "centre_eV": -2.23, "lower_mark_eV": -3.0, "upper_mark_eV": -1.6}}, "shares_within_0.3_eV_of_the_valence_band_top_percent": {"Ce 4f": 100}, "shares_within_0.3_eV_of_the_conduction_band_bottom_percent": {"Ce 4f": 96, "Br 4p": 3, "the rest": 1}, "shares_of_the_highest_filled_state_percent": {"Ce 4f": 100}, "shares_of_the_lowest_empty_state_percent": {"Ce 4f": 96, "Br 4p": 2, "the rest": 1}, "other_spins_edge_below_the_valence_band_top_eV": 1.5, "other_spins_edge_above_the_conduction_band_bottom_eV": 0.86, "top_and_bottom_have_opposite_spins": false}, "ground_state": {"method": "r²SCAN+U", "program": "dft", "energy_above_hull_meV_per_atom": 30, "magnetic_order": "ferromagnetic", "kind_of_order_is_decided_in_this_method": false}, "notes_on_the_results": {"notes": ["Part of Ce 5d lies far down, among the s bands, which pull its lower mark down to −14.1 eV, and can pull its centre too, which comes out at −3.84 eV, so neither is given as a value.", "The highest energy at which Rb 4p holds most of the states is −10.30 eV, and the next band begins 7.10 eV above that. The highest energy at which K 3p holds most of the states is −13.20 eV, and the next band begins 2.80 eV above that.", "The remaining notes are on the crystal's structure and ground state.", "The magnetic order is undecided, since the lowest states are too close to rank with confidence. The spins lie 7.9 Å or more apart and hardly couple, so they would be paramagnetic at all but the lowest temperatures.", "The electrons with a U may settle in several states, and this is the lowest that a search found in this cell."]}, "run_times": {"this_property": ["r²SCAN+U single point with density of states (20 atoms, 36 k-points, 245-point k-mesh for the density of states, spin-polarised): 3.4 min on 16 vCPUs (Intel Xeon)."]}}